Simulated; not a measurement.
{"title": "NH₂N(CH₃)₂(g) → NH₂* + N(CH₃)₂*, at two bonded surface atoms (bare Ga and bare Sb) on GaSb(110)", "sort": "dissociative adsorption", "process": "epitaxy on GaSb from the vapour, or its doping, pretreatment or contamination", "equation": "NH₂N(CH₃)₂(g) → NH₂* + N(CH₃)₂*", "surface": "GaSb(110): unreconstructed, and the face of cleavage rather than the usual one of growth. It is clean. The site is two bonded surface atoms (Ga and Sb), which are bare. In the equation, * marks a group on the surface.", "molecules": ["1,1-dimethylhydrazine"], "series": [{"series": "dissociative adsorption, as the reaction changes (crystal: GaSb; face: (110); cover of the other sites: none; at two bonded surface atoms (bare Ga and bare Sb))", "what_changes": "the reaction", "here": "NH₂N(CH₃)₂(g) → NH₂* + N(CH₃)₂*"}, {"series": "dissociative adsorption, as the crystal changes (reaction: NH₂N(CH₃)₂(g) → NH₂* + N(CH₃)₂*; face: (110); cover of the other sites: none; site: two bonded surface atoms)", "what_changes": "the crystal", "here": "GaSb, at two bonded surface atoms (bare Ga and bare Sb)"}], "method": {"slab": "The slab has 5 atomic layers, and was built at the bulk's r²SCAN+rVV10 lattice constants. Its lowest layer is held, as is the underside's ending of H. The top's reconstruction and cover were chosen, and weren't tested against others. For this record DFT relaxed all but the 24 held atoms of the slab's 72 (Ga₃₀Sb₃₀H₁₂), in a periodic cell of 12.95 by 12.21 Å at 90° (1.58 nm²) that is 27.5 Å high.", "dft": "Plane-wave PAW DFT in our DFT code, with a cutoff of 510 eV (around which the plane waves fade out), a 2×2 mesh of k-points shifted from Γ by 0.5 and 0.5 of a step, Gaussian smearing of 0.02 eV and a dipole correction. Each gas is one molecule in a box, at the same cutoff. Structures were converged on r²SCAN+rVV10's own forces, to 0.03 eV/Å unless a doubt says otherwise, by our optimiser, in which a learned potential only chooses the next point. Each energy is then a single point with a search for lower electronic states, magnetic ones included. The values in HSE06-D3(BJ), rev-vdW-DF2 and RPBE are such single points on r²SCAN+rVV10's structures, and not those methods' own minima or saddles. RPBE has no dispersion term, so can put a state that dispersion binds, as it does a large adsorbed molecule, far too high.", "search": "Paths were searched with the potential PET-MAD (PET-MAD-S 1.6, learned from r²SCAN without spin), with D3(BJ) added. From 2 choices of reacting atoms it relaxed 97 poses with the bonds half made, tried to climb from 12 of them to saddles, and drove the bonds from 10 other starts, and found 22 paths, repeats included. The choices were of these sorts: NH₂ goes to the Ga atom and N(CH₃)₂ to the Sb atom; NH₂ goes to the Sb atom and N(CH₃)₂ to the Ga atom. 3 of the lowest paths were then tried in DFT. The record gives one that runs downhill from the gas if there is one, and otherwise the lowest, preferring those without side reactions. Each saddle has a negative curvature in DFT, and was followed down on both sides. A lower path, or another reaction altogether, may exist. Any barrier between the gas and the path's start wasn't searched for in DFT.", "zero_point_terms": "They are harmonic, from the vibrations of 18 atoms at and around the reacting bonds, with all the others held. Each is for r²SCAN+rVV10's own states, and needn't suit a method whose value is between others.", "warnings": "The optimiser's points go through the program's interface for dynamics, which can warn of a trajectory's energy whenever the search jumps to an unrelated structure. A real change of electronic state at a given structure shows against its single point, and is then listed as a doubt."}, "known_errors": ["This sort of step missed our check against measurements. Against 3 measured activation energies of hydrides' and HCl's sticking on Si(001) and Ge(001), with zero-point terms added and the lowest of our mechanisms for each, r²SCAN+rVV10 was off by 0.33 eV on average (98% of their mean size), and too low in each. On the same structures the error was 0.26 eV (77%) in HSE06-D3(BJ), 0.21 eV (62%) in rev-vdW-DF2, 0.19 eV (57%) in RPBE. An apparent activation energy of sticking is only a rough measure of the saddle's energy from the gas.", "In 94 random steps of this kind, a second search with two to four times the tries found a path more than 0.1 eV lower, or one with no barrier, in 6, where barriers averaged 1.0 eV. Six slower ones hadn't ended, and neither search can find a mechanism that wasn't among its routes.", "On our structures, mostly of non-metals, VASP's single points repeated 133 of r²SCAN+rVV10's barriers to 0.008 eV on average (1% of their mean size), and 159 reaction energies to 0.012 eV (1%). A finer k-mesh moved such values by under 0.01 eV on average (under 1%), and by 0.17 eV at most.", "Energies are electronic ones, extrapolated to no smearing, with no zero-point, thermal or entropy terms and no spin–orbit coupling. They hold for this slab and coverage, and the slab's size wasn't varied for this case."], "doubts": ["Some of these results are doubtful; see the notes after them."], "reacting_bonds": {"site_and_mechanism": "NH₂ goes to the Sb atom and N(CH₃)₂ to the Ga atom", "bonds_to_form": ["N73–Sb4", "N74–Ga8"], "bonds_to_break": ["N73–N74"]}, "outcome": "Two saddles were found on the path.", "values": [{"quantity": "barrier", "definition": "The energy of saddle 1 less that of the adsorbed complex. It's the path's largest rise from a minimum to a later saddle. The path itself starts 0.14 eV above the latter, and no barrier between those two was calculated.", "eV": {"r²SCAN+rVV10": 1.43, "HSE06-D3(BJ)": 1.85, "rev-vdW-DF2": 1.3, "RPBE": 1.6}, "agreement": "The slab's 3 methods with dispersion span 0.55 eV, or 38% of r²SCAN+rVV10's value.", "zero_point_term_to_add_eV": {"r²SCAN+rVV10": -0.12}}, {"quantity": "saddle's energy from the gas", "definition": "The energy of saddle 1 less that of the reactants apart. It's negative where the saddle lies below the gas's level.", "eV": {"r²SCAN+rVV10": 0.08, "HSE06-D3(BJ)": 0.44, "rev-vdW-DF2": 0.17, "RPBE": 1.15}, "agreement": "The slab's 3 methods with dispersion agree on the sign, and span 0.36 eV. RPBE, without dispersion, has the same sign as r²SCAN+rVV10.", "zero_point_term_to_add_eV": {"r²SCAN+rVV10": -0.04}}, {"quantity": "reverse barrier", "definition": "The energy of saddle 1 less that of the path's end. It's the largest such rise on the way back from the path's end.", "eV": {"r²SCAN+rVV10": 1.59, "HSE06-D3(BJ)": 1.9, "rev-vdW-DF2": 1.42, "RPBE": 1.48}, "agreement": "The slab's 3 methods with dispersion span 0.48 eV, or 30% of r²SCAN+rVV10's value.", "zero_point_term_to_add_eV": {"r²SCAN+rVV10": -0.04}}, {"quantity": "adsorption energy", "definition": "The energy of the adsorbed complex less that of the reactants apart. It's negative where the gas binds, before it reacts. Only places near the reacting sites were searched.", "eV": {"r²SCAN+rVV10": -1.35, "HSE06-D3(BJ)": -1.41, "rev-vdW-DF2": -1.13, "RPBE": -0.44}, "agreement": "The slab's 3 methods with dispersion agree on the sign, and span 0.28 eV, or 21% of r²SCAN+rVV10's value. RPBE, without dispersion, has the same sign as r²SCAN+rVV10.", "zero_point_term_to_add_eV": {"r²SCAN+rVV10": 0.08}}, {"quantity": "reaction energy", "definition": "The energy of the path's end less that of the reactants apart. It's negative where the step releases energy. The product is the minimum in which this path ends, and may not be the lowest.", "eV": {"r²SCAN+rVV10": -1.51, "HSE06-D3(BJ)": -1.46, "rev-vdW-DF2": -1.26, "RPBE": -0.33}, "agreement": "The slab's 3 methods with dispersion agree on the sign, and span 0.25 eV, or 17% of r²SCAN+rVV10's value. RPBE, without dispersion, has the same sign as r²SCAN+rVV10.", "zero_point_term_to_add_eV": {"r²SCAN+rVV10": -0.01}}], "rate_constants": {"about": "log₁₀ of rates in s⁻¹ over one saddle at one site, by harmonic transition-state theory. Each takes its method's energies, and r²SCAN+rVV10's quantum vibrations of the atoms that the zero-point terms cover, with those under 50 cm⁻¹ raised to that. The spread is that of the methods with dispersion. It isn't the whole error, since tunnelling, other paths, anharmonic motion and the other atoms' entropy are left out. None is given where a barrier is too low for the theory, or from a molecule that the method binds by under 3kT. They haven't been checked against measurements, and aren't rates of growth or etching.", "tables": [{"of": "From the gas over saddle 1. It's for a free site and an ideal gas at 1 Torr, and holds while adsorbed molecules mostly desorb again. None is given where they would mostly fill the site.", "rates": [{"celsius": 400, "log10_per_second": {"r²SCAN+rVV10": 0.1, "HSE06-D3(BJ)": -2.7, "rev-vdW-DF2": -0.6, "RPBE": -8.0}, "spread_in_decades": 2.8}, {"celsius": 550, "log10_per_second": {"r²SCAN+rVV10": 0.3, "HSE06-D3(BJ)": -2.0, "rev-vdW-DF2": -0.3, "RPBE": -6.3}, "spread_in_decades": 2.3}, {"celsius": 700, "log10_per_second": {"r²SCAN+rVV10": 0.5, "HSE06-D3(BJ)": -1.4, "rev-vdW-DF2": 0.0, "RPBE": -5.1}, "spread_in_decades": 1.9}]}, {"of": "From the adsorbed complex over saddle 1. The molecule can desorb instead, so this doesn't rank gases by how readily they react.", "rates": [{"celsius": 400, "log10_per_second": {"r²SCAN+rVV10": 3.1, "HSE06-D3(BJ)": -0.1, "rev-vdW-DF2": 4.1, "RPBE": 1.8}, "spread_in_decades": 4.2}, {"celsius": 550, "log10_per_second": {"r²SCAN+rVV10": 5.0, "HSE06-D3(BJ)": 2.4, "rev-vdW-DF2": 5.8, "RPBE": 3.9}, "spread_in_decades": 3.4}, {"celsius": 700, "log10_per_second": {"r²SCAN+rVV10": 6.3, "HSE06-D3(BJ)": 4.1, "rev-vdW-DF2": 7.0, "RPBE": 5.4}, "spread_in_decades": 2.9}]}, {"of": "Backwards from the path's end over saddle 1.", "rates": [{"celsius": 400, "log10_per_second": {"r²SCAN+rVV10": 1.5, "HSE06-D3(BJ)": -0.9, "rev-vdW-DF2": 2.7, "RPBE": 2.3}, "spread_in_decades": 3.6}, {"celsius": 550, "log10_per_second": {"r²SCAN+rVV10": 3.7, "HSE06-D3(BJ)": 1.7, "rev-vdW-DF2": 4.7, "RPBE": 4.3}, "spread_in_decades": 3.0}, {"celsius": 700, "log10_per_second": {"r²SCAN+rVV10": 5.2, "HSE06-D3(BJ)": 3.5, "rev-vdW-DF2": 6.1, "RPBE": 5.7}, "spread_in_decades": 2.6}]}]}, "notes": ["Where two minima follow each other on the path, the saddle between them wasn't located. They can differ in conformation or in bonding."], "states": {"about": "All of these are r²SCAN+rVV10's, unless a key names another method. An atom's number is its place in the cell, and a bonded neighbour is any atom within about 1.3 times the sum of the covalent radii, which at a saddle can be a mere contact. Energies count from the surface before the step, with any arriving gas far away. An imaginary wavenumber is from DFT's curvature along a direction that the optimiser's model gave, so its size is a lower limit. Atoms' moments are Hirshfeld's. A slab's gap and edges are those of the whole thin slab at its k-points, surface states and underside included, so they aren't the material's own. Those points omit Γ, so they can overstate even the slab's gap, and serve only to compare states. Where a molecule has no bound empty level, its LUMO is a state of its box. The dipole is the whole cell's, and is positive where its positive end is on top.", "in_order": [{"state": "the surface before the step", "is": "a minimum", "bonded_neighbours_Å": {"Sb4": "Ga7 2.63, Ga8 2.63, Ga16 2.67", "Ga8": "Sb20 2.61, Sb5 2.63, Sb4 2.63"}, "bader_charges_e": {"Sb4": -0.29, "Ga8": 0.33}, "gap_eV": {"r²SCAN+rVV10": 1.35, "HSE06-D3(BJ)": 1.69}, "band_edges_from_the_vacuum_eV": {"r²SCAN+rVV10": {"highest_filled": -5.06, "lowest_empty": -3.72}, "HSE06-D3(BJ)": {"highest_filled": -5.2, "lowest_empty": -3.51}}, "dipole_e_Å": 0.03}, {"state": "the arriving gas", "is": "a molecule of C₂H₈N₂", "lengths_Å": {"N73–N74": 1.43}, "bonded_neighbours_Å": {"N73": "H83 1.01, H84 1.03, N74 1.43", "N74": "N73 1.43, C75 1.45, C79 1.45"}, "bader_charges_e": {"N73": -0.68, "N74": -0.69}, "homo_lumo_gap_eV": {"r²SCAN+rVV10": 5.11, "HSE06-D3(BJ)": 5.56}}, {"state": "the adsorbed complex", "is": "a minimum off the path, the lowest that was found with the gas whole, which may lie at another site", "energy_eV": -1.35, "lengths_Å": {"N73–N74": 1.44, "N73–Ga8": 2.13, "H84–Ga8": 2.58}, "bonded_neighbours_Å": {"Ga8": "N73 2.13, Sb20 2.64, Sb5 2.65, Sb4 2.66", "N73": "H84 1.03, H83 1.03, N74 1.44, Ga8 2.13", "N74": "N73 1.44, C79 1.45, C75 1.46", "H84": "N73 1.03"}, "bader_charges_e": {"Ga8": 0.55, "N73": -0.79, "N74": -0.69, "H84": 0.4, "sum over the atoms from the gas": 0.07}, "gap_eV": {"r²SCAN+rVV10": 1.37, "HSE06-D3(BJ)": 1.72}, "dipole_e_Å": 0.57, "other_bonds_since_the_reactants": "Ga8–N73 formed"}, {"state": "the path's start", "is": "a minimum", "energy_eV": -1.21, "lengths_Å": {"N73–Sb4": 3.49, "N74–Ga8": 2.18, "N73–N74": 1.44}}, {"state": "saddle 1", "is": "a saddle", "energy_eV": 0.08, "lengths_Å": {"N73–Sb4": 3.42, "N74–Ga8": 2.1, "N73–N74": 1.96}, "angles_deg": {"N74–N73–Sb4": 72, "N73–N74–Ga8": 106}, "imaginary_wavenumber_per_cm": 708, "bonded_neighbours_Å": {"Sb4": "Ga16 2.56, Ga8 2.62, Ga7 2.63", "Ga8": "N74 2.10, Sb4 2.62, Sb20 2.69, Sb5 2.72", "N73": "H83 1.02, H84 1.03, Ga7 2.08", "N74": "C75 1.45, C79 1.46, Ga8 2.10"}, "bader_charges_e": {"Sb4": -0.34, "Ga8": 0.55, "N73": -0.94, "N74": -0.89, "sum over the atoms from the gas": -0.21}, "moments_muB": {"cell": 0.0, "N74": 0.17, "N73": 0.13}, "gap_eV": {"r²SCAN+rVV10": 0.1, "HSE06-D3(BJ)": 0.41}, "dipole_e_Å": 0.66, "other_bonds_since_the_reactants": "Ga7–N73 formed"}, {"state": "intermediate 1", "is": "a minimum", "energy_eV": -1.0, "lengths_Å": {"N73–Sb4": 3.74, "N74–Ga8": 1.93, "N73–N74": 3.95}, "other_bonds_since_the_reactants": "Ga7–N73 formed"}, {"state": "intermediate 2", "is": "a minimum", "energy_eV": -1.11, "lengths_Å": {"N73–Sb4": 3.91, "N74–Ga8": 1.9, "N73–N74": 4.88}, "other_bonds_since_the_reactants": "Ga7–N73 formed"}, {"state": "saddle 2", "is": "a saddle", "energy_eV": -0.74, "lengths_Å": {"N73–Sb4": 2.97, "N74–Ga8": 1.9, "N73–N74": 3.3}, "angles_deg": {"N74–N73–Sb4": 69, "N73–N74–Ga8": 86}, "imaginary_wavenumber_per_cm": 174, "bonded_neighbours_Å": {"Sb4": "Ga16 2.61, Ga8 2.63, Ga7 2.99", "Ga8": "N74 1.90, Sb4 2.63, Sb20 2.69, Sb5 2.75", "N73": "H83 1.01, H84 1.02, Ga7 1.86", "N74": "C75 1.44, C79 1.45, Ga8 1.90"}, "bader_charges_e": {"Sb4": -0.17, "Ga8": 0.69, "N73": -1.24, "N74": -1.18, "sum over the atoms from the gas": -0.9}, "moments_muB": {"cell": 0.0, "Sb4": 0.24, "Sb5": -0.17, "N73": 0.16, "N74": -0.14}, "gap_eV": {"r²SCAN+rVV10": 0.21, "HSE06-D3(BJ)": 0.36}, "dipole_e_Å": 0.24, "other_bonds_since_the_reactants": "Ga7–N73 formed"}, {"state": "the path's end", "is": "a minimum", "energy_eV": -1.51, "lengths_Å": {"N73–Sb4": 2.24, "N74–Ga8": 1.92, "N73–N74": 2.95}, "bonded_neighbours_Å": {"Sb4": "N73 2.24, Ga16 2.62, Ga8 2.68", "Ga8": "N74 1.92, Sb5 2.64, Sb4 2.68, Sb20 2.70", "N73": "H83 1.02, H84 1.04, Ga7 1.95, Sb4 2.24", "N74": "C75 1.45, C79 1.46, Ga8 1.92"}, "bader_charges_e": {"Sb4": 0.13, "Ga8": 0.7, "N73": -1.31, "N74": -1.2, "sum over the atoms from the gas": -1.05}, "gap_eV": {"r²SCAN+rVV10": 1.38, "HSE06-D3(BJ)": 1.76}, "dipole_e_Å": 0.27, "other_bonds_since_the_reactants": "Ga7–N73 formed, and Sb4–Ga7 parted"}]}, "structures": {"about": "Positions in Å of the reacting groups and the atoms that hold them, with the vacuum along +z. The slab is periodic in its plane, so two bonded atoms may be printed a cell apart. The minima and saddles are r²SCAN+rVV10's.", "the path's start": "Sb4 2.07 4.12 16.21; Sb5 6.47 4.21 16.28; Ga7 -0.02 5.52 15.54; Ga8 4.23 5.60 15.90; Ga16 2.14 2.98 13.86; Sb20 4.31 7.49 13.99; N73 2.68 7.13 17.87; N74 4.03 6.62 17.81; C75 5.02 7.70 17.92; H76 6.03 7.28 17.82; H77 4.86 8.41 17.12; H78 4.93 8.21 18.89; C79 4.18 5.67 18.92; H80 5.19 5.26 18.91; H81 4.00 6.19 19.87; H82 3.45 4.87 18.81; H83 2.62 7.75 18.68; H84 2.56 7.74 17.06", "saddle 1": "Sb4 2.14 3.83 16.05; Sb5 6.43 4.35 16.35; Ga7 0.39 5.79 15.89; Ga8 4.05 5.60 15.87; Ga16 2.14 2.88 13.68; Sb20 4.25 7.48 13.96; N73 1.44 6.96 17.25; N74 3.34 6.59 17.57; C75 3.96 7.88 17.86; H76 4.98 7.70 18.20; H77 4.00 8.48 16.95; H78 3.43 8.43 18.64; C79 3.28 5.78 18.78; H80 4.29 5.44 19.02; H81 2.90 6.36 19.63; H82 2.66 4.90 18.61; H83 1.13 6.96 18.22; H84 1.54 7.94 16.97", "saddle 2": "Sb4 2.14 4.04 16.21; Sb5 6.45 4.26 16.28; Ga7 -0.20 5.87 15.83; Ga8 4.15 5.74 16.05; Ga16 2.09 3.04 13.80; Sb20 4.32 7.46 13.99; N73 0.74 6.41 17.34; N74 4.01 6.69 17.69; C75 4.81 7.87 17.88; H76 5.85 7.64 18.16; H77 4.84 8.45 16.95; H78 4.39 8.52 18.66; C79 3.88 5.94 18.92; H80 4.85 5.61 19.31; H81 3.40 6.55 19.69; H82 3.27 5.04 18.76; H83 0.60 5.97 18.24; H84 1.57 6.99 17.34", "the path's end": "Sb4 2.49 3.83 16.28; Sb5 6.62 4.19 16.34; Ga7 -0.24 5.81 15.64; Ga8 4.44 5.65 16.06; Ga16 2.05 3.06 13.81; Sb20 4.34 7.41 14.01; N73 1.22 5.55 16.92; N74 3.87 6.62 17.62; C75 4.50 7.91 17.80; H76 5.57 7.84 18.08; H77 4.44 8.50 16.88; H78 4.00 8.49 18.59; C79 3.97 5.87 18.86; H80 5.01 5.71 19.19; H81 3.45 6.40 19.67; H82 3.52 4.88 18.76; H83 0.83 5.27 17.82; H84 1.94 6.28 17.10"}, "notes_on_the_results": {"doubts": ["The program warned of the electronic state or energy of saddle 2 (changed order)."]}, "run_times": ["relaxations with the learned potential PET-MAD and D3(BJ) (72 atoms): 19 s on 8 vCPUs (AMD EPYC).", "search for the step's paths with the learned potential PET-MAD and D3(BJ) (84 atoms): 1,076 s on 16 vCPUs (Intel Xeon).", "r²SCAN+rVV10 relaxation in our DFT code, with the learned potential PET-MAD choosing the steps, 4 runs (72 to 84 atoms): 115 to 157 s each on 16 vCPUs (AMD EPYC, Intel Xeon).", "r²SCAN+rVV10 single point in our DFT code, with a search for lower electronic states, 15 runs (72 to 84 atoms): 191 to 1,382 s each on 16 vCPUs (AMD EPYC, AMD EPYC 9755, Intel Xeon).", "r²SCAN+rVV10 relaxation of a molecule in our DFT code, with the learned potential PET-MAD choosing the steps (12 atoms): 45 s on 8 vCPUs (AMD EPYC).", "r²SCAN+rVV10 single point of a molecule in our DFT code, with a search for lower electronic states (12 atoms): 26 s on 8 vCPUs (AMD EPYC).", "r²SCAN+rVV10 search for saddles and their ends in our DFT code, with the learned potential PET-MAD choosing the steps, 2 runs (84 atoms): 2,460 to 9,300 s each on 16 vCPUs (AMD EPYC).", "rev-vdW-DF2 single point of a molecule in our DFT code, with a search for lower electronic states (12 atoms): 26 s on 8 vCPUs (Intel Xeon).", "RPBE single point of a molecule in our DFT code, with a search for lower electronic states (12 atoms): 37 s on 8 vCPUs (Intel Xeon).", "HSE06-D3(BJ) single point of a molecule in our DFT code, with a search for lower electronic states (12 atoms): 33 s on 8 vCPUs (Intel Xeon).", "rev-vdW-DF2 single point in our DFT code, with a search for lower electronic states (72 atoms): 122 s on 16 vCPUs (Intel Xeon).", "RPBE single point in our DFT code, with a search for lower electronic states (72 atoms): 173 s on 16 vCPUs (AMD EPYC 9755).", "HSE06-D3(BJ) single point in our DFT code, with a search for lower electronic states (72 atoms): 30 s on one H100.", "rev-vdW-DF2 single points on 4 structures in our DFT code, with a search for lower electronic states (84 atoms): 1,403 s on 16 vCPUs (Intel Xeon).", "RPBE single points on 4 structures in our DFT code, with a search for lower electronic states (84 atoms): 467 s on 16 vCPUs (AMD EPYC).", "HSE06-D3(BJ) single points on 4 structures in our DFT code, with a search for lower electronic states (84 atoms): 213 s on one H100.", "r²SCAN+rVV10 force constants by finite differences in our DFT code, 5 runs (72 to 84 atoms): 545 to 21,827 s each on 16 vCPUs (AMD EPYC, Intel Xeon).", "r²SCAN+rVV10 force constants by finite differences in our DFT code (12 atoms): 268 s on 8 vCPUs (Intel Xeon)."]}